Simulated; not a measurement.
{"formula": "C4H10BaN8O6", "space_group": "P-1", "property": "band gap", "method": {"name": "HSE06, without phonons or spin–orbit coupling, but for the values that name the coupling", "program": "dft", "known_error": "In our tests on 150 semiconductors to which it gave 1 to 4 eV, HSE06 missed the measured gap by 0.3 eV on average, and was up to about 1 eV too narrow in ionic ones."}, "notes": ["Coordinates of k are in the reciprocal axes of the conventional cell."], "caution": "The crystal's structure or ground state is in some doubt; see the notes after the results.", "values": {"band_gap_eV": 3.14, "gap_type": "direct", "valence_top_at": "zone-boundary point k = (0.5, 0.5, 0.5)", "conduction_bottom_at": "zone-boundary point k = (0.5, 0.5, 0.5)", "least_direct_gap_eV": 3.14, "band_gap_with_spin_orbit_eV": 3.14}, "structure": {"cell": {"a": 7.588, "b": 7.676, "c": 12.245, "alpha": 62.3, "beta": 76.57, "gamma": 64.36}, "sites": [["Ba", "2i", 0.1937, 0.2068, 0.4752], ["C", "2i", 0.0321, 0.7005, 0.0495], ["C", "2i", 0.0771, 0.2302, 0.7824], ["C", "2i", 0.4105, 0.3711, 0.9101], ["C", "2i", 0.4599, 0.7032, 0.2532], ["O", "2i", 0.0001, 0.8954, 0.6536], ["O", "2i", 0.1878, 0.5448, 0.5143], ["O", "2i", 0.1831, 0.1363, 0.7167], ["O", "2i", 0.3426, 0.7923, 0.3196], ["O", "2i", 0.4459, 0.1826, 0.276], ["O", "2i", 0.4403, 0.8061, 0.5104], ["N", "2i", 0.0839, 0.5913, 0.2443], ["N", "2i", 0.1485, 0.5531, 0.1387], ["N", "2i", 0.1132, 0.1574, 0.908], ["N", "2i", 0.2776, 0.9464, 0.0725], ["N", "2i", 0.27, 0.9818, 0.9626], ["N", "2i", 0.2969, 0.5133, 0.8184], ["N", "2i", 0.3755, 0.4693, 0.7154], ["N", "2i", 0.435, 0.7709, 0.1287], ["H", "2i", 0.0451, 0.7127, 0.9568], ["H", "2i", 0.1085, 1.0199, 0.3087], ["H", "2i", 0.0849, 0.7796, 0.7209], ["H", "2i", 0.2513, 0.6289, 0.4425], ["H", "2i", 0.2494, 0.5113, 0.5879], ["H", "2i", 0.3739, 0.3016, 0.2041], ["H", "2i", 0.3885, 0.3616, 1.0026], ["H", "2i", 0.4131, 0.6898, 0.5837], ["H", "2i", 0.4246, 0.7922, 0.4377], ["H", "2i", 0.4315, 0.9045, 0.7511]], "relaxed_in": "r²SCAN+rVV10", "starting_structure": "a measured one from the Crystallography Open Database"}, "ground_state": {"method": "r²SCAN+rVV10", "program": "dft", "energy_above_hull_meV_per_atom": 249, "band_gap_eV": 2.21, "magnetic_order": "none"}, "notes_on_the_results": {"notes": ["Spin–orbit coupling doesn't change the gap in r²SCAN on this structure, and so is taken not to change HSE06's.", "The remaining notes are on the crystal's structure and ground state.", "The crystal's relaxation moved far from the starting structure."]}, "run_times": {"this_property": ["HSE06 single point with band energies (58 atoms, 18 k-points, bands at 6 k-points): 51 s on 32 vCPUs (AMD EPYC).", "r²SCAN single point, 2 runs (58 atoms): 8 s (18 k-points) and 22 s (75 k-points) on 16 vCPUs (AMD EPYC).", "r²SCAN single point with band energies, 2 runs (58 atoms, 18 k-points): 16 s (bands at 32 k-points) and 33 s (bands at 88 k-points) on 16 vCPUs (AMD EPYC).", "r²SCAN+SOC single point with band energies (58 atoms, 18 k-points, with a search for the band edges over many further k-points): 42 s on 16 vCPUs (AMD EPYC).", "Together these used 59 vCPU-minutes.", "Of these, the runs added for a study of the band edges with spin–orbit coupling (methods run: r²SCAN, r²SCAN+SOC) used 32 vCPU-minutes.", "A calculation may also rest on runs that weren't added for it."]}}